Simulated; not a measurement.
{"formula": "CuNb2O6", "space_group": "C2/m", "property": "electronic permittivity and Born charges", "method": {"name": "HSE06 perturbation theory, with the ions held, on the structure from r²SCAN, in its magnetic order", "program": "dft", "known_error": "In our tests of HSE06 on 15 magnetic insulators, beside four in which it gave no value or didn't finish, the electronic permittivity was typically 6% from the measured one, and no crystal's mean error was much over 10%, except in two compounds of Eu, whose values were 20 and 51% too high."}, "notes": ["The indices and the reflectance, at normal incidence, hold well below the gap and above the vibrations, and the polarisability is by Clausius and Mossotti's relation. A single permittivity is a mean over directions, and the single index and the reflectance follow from the mean electronic permittivity. The principal indices are listed lowest first, and the birefringence is their spread.", "Tensors have x along a and y in the plane of a and b, and a Born tensor is that of the atom at its site's listed position, with a row for each direction of the field. An element's sites are numbered in the structure's order.", "The structure's stability wasn't tested in HSE06.", "The remaining notes are on the crystal's structure and ground state.", "r²SCAN can choose the wrong magnetic order, or give one to a crystal that really has none."], "caution": "Some of these results are doubtful; see the notes after them.", "structure": {"cell": {"a": 9.784, "b": 3.781, "c": 6.401, "beta": 113.32}, "sites": [["Cu", "2a", 0, 0, 0], ["Nb", "4i", 0.1846, 0, 0.6535], ["O", "4i", 0.0129, 0, 0.7147], ["O", "4i", 0.3044, 0, 0.4291], ["O", "4i", 0.3456, 0, 0.9144]], "relaxed_in": "r²SCAN", "starting_structure": "a calculated one from the Open Quantum Materials Database"}, "values": {"electronic_permittivity": 4.53, "refractive_index": 2.13, "principal_refractive_indices": [2.063, 2.117, 2.201], "birefringence": 0.138, "reflectance_below_the_gap": 0.13, "electronic_polarisability_Å3_per_formula_unit": 14.0, "electronic_permittivity_tensor": [[4.81, 0, 0.14], [0, 4.48, 0], [0.14, 0, 4.29]], "born_charges_e": [{"site": "Cu", "mean": 2.54, "tensor": [[2.73, 0, -0.87], [0, 2.26, 0], [0.19, 0, 2.62]]}, {"site": "Nb", "mean": 5.83, "tensor": [[6.19, 0, 0.92], [0, 6.33, 0], [0.14, 0, 4.98]]}, {"site": "O1", "mean": -2.3, "tensor": [[-3.78, 0, 0.26], [0, -1.03, 0], [0.24, 0, -2.1]]}, {"site": "O2", "mean": -2.73, "tensor": [[-1.73, 0, 0.55], [0, -4.91, 0], [0.77, 0, -1.54]]}, {"site": "O3", "mean": -2.08, "tensor": [[-2.05, 0, -1.3], [0, -1.52, 0], [-1.24, 0, -2.66]]}]}, "ground_state": {"method": "r²SCAN", "program": "dft", "energy_above_hull_meV_per_atom": 53, "magnetic_order": "antiferromagnetic"}, "notes_on_the_results": {"notes": ["Where the gap without exact exchange is narrow or closed, as it is here, HSE06's electronic permittivity can be far off.", "The remaining notes are on the crystal's structure and ground state.", "Another structure of this formula, a measured one (COD 1006090) in space group P2_1/c, lies 50 meV per atom below the crystal.", "Without a U, the gap in r²SCAN of a compound with moments on an open d shell can be several times too narrow."]}, "run_times": {"this_property": ["HSE06 single point (18 atoms, 36 k-points, spin-polarised): 39 s on 16 vCPUs (Intel Xeon).", "HSE06 DFPT permittivity and Born charges with their ground state (18 atoms, 36 k-points, further k-points of its own for the field's response, spin-polarised): 5.6 min on 32 vCPUs (Intel Xeon).", "Together these used 3.2 vCPU-hours."]}}